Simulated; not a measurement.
{"formula": "C14H20Cl4N2O4U", "space_group": "P-1", "property": "orbital make-up of the electronic states", "method": {"name": "r²SCAN+rVV10, with Löwdin's projections of the states", "program": "our DFT code", "known_error": "In our tests on 61 crystals, our DFT code and VASP agreed within 0.05 eV on a centre and 1 point on a share nine times in ten, but another choice of orbitals often changes a share by 10 to 60% of itself, and typically moves a centre by 0.1 eV, or by 0.3 for an early metal's d and 0.7 for a metal's p."}, "notes": ["Our DFT code projects the states on free atoms' orbitals, made orthogonal by Löwdin's method, and our own script averages over energy, so counts and shares are approximate.", "A shell's centre is the mean energy of the middle 80% of its filled states, over all its element's atoms, and its marks are the means around their 10% and 90% points. Its count includes its share of the bonds, so a formally empty shell has one too.", "Energies are from the valence-band top, and states are counted down to −12 eV. A shell may have gaps between its marks, so its centre is a mean and needn't be a level. Weight in a distant band can pull a mark far out, and the centre too.", "In reality the 5f states of U are much changed by spin–orbit coupling and by correlation, which are left out, so their figures are only a rough guide.", "The shares of the highest filled and the lowest empty state are means over any states that are degenerate with them. Those within 0.3 eV can differ, since a flatter band nearby can outweigh that state.", "The rest of the states lies in shells that aren't named, such as most elements' outer s, or in no orbital, as between the atoms. Most metals' empty p shells aren't projected on, so their neighbours' counts and shares take in part of that weight.", "The d shell of U is wide enough to take in part of the neighbours' states, so its weight in the filled states can be too high.", "The remaining notes are on the crystal's structure and ground state.", "In a crystal of molecules, the gap in r²SCAN+rVV10 was typically 35 to 45% narrower than by G₀W₀ in our tests.", "With spin–orbit coupling a gap in r²SCAN+rVV10 is usually too narrow, so it needn't be nearer the real one than the gap without."], "caution": "Some of these results are doubtful; see the notes after them.", "values": {"filled_shells": {"N 2p": {"electrons_per_atom": 3.5, "centre_eV": -6.79, "lower_mark_eV": -11.3, "upper_mark_eV": -2.5}, "H 1s": {"electrons_per_atom": 0.7, "centre_eV": -5.67, "lower_mark_eV": -10.2, "upper_mark_eV": -2.5}, "U 6d": {"electrons_per_atom": 1.8, "centre_eV": -2.89, "lower_mark_eV": -3.7, "upper_mark_eV": -1.7}, "U 5f": {"electrons_per_atom": 2.7, "centre_eV": -1.84, "lower_mark_eV": -2.8, "upper_mark_eV": -0.6}, "C 2p": {"electrons_per_atom": 2.8, "centre_eV": -5.0, "lower_mark_eV": -9.5, "upper_mark_eV": -1.6}, "O 2p": {"electrons_per_atom": 4.4, "centre_eV": -3.1, "lower_mark_eV": -7.6, "upper_mark_eV": -0.7}, "Cl 3p": {"electrons_per_atom": 5.5, "centre_eV": -1.25, "lower_mark_eV": -2.3, "upper_mark_eV": -0.7}}, "shares_within_0.3_eV_of_the_valence_band_top_percent": {"O 2p": 60, "C 2p": 21, "H 1s": 11, "Cl 3p": 3, "N 2p": 1, "U 5f": 1, "the rest": 3}, "shares_within_0.3_eV_of_the_conduction_band_bottom_percent": {"U 5f": 93, "Cl 3p": 6, "the rest": 1}, "shares_of_the_highest_filled_state_percent": {"O 2p": 59, "C 2p": 22, "H 1s": 10, "Cl 3p": 4, "N 2p": 1, "U 5f": 1, "the rest": 3}, "shares_of_the_lowest_empty_state_percent": {"U 5f": 99}}, "structure": {"cell": {"a": 7.626, "b": 8.494, "c": 9.11, "alpha": 63.63, "beta": 67.88, "gamma": 83.38}, "sites": [["N", "2i", 0.0365, 0.3415, 0.3179], ["H", "2i", 0.0186, 0.5663, 0.1066], ["H", "2i", 0.0958, 0.6367, 0.6053], ["H", "2i", 0.0613, 0.1179, 0.5272], ["H", "2i", 0.2152, 0.3402, 0.5781], ["H", "2i", 0.3218, 0.5179, 0.897], ["H", "2i", 0.3683, 0.0501, 0.3368], ["H", "2i", 0.3643, 0.4887, 0.3616], ["H", "2i", 0.4597, 0.7727, 0.5242], ["H", "2i", 0.498, 0.2515, 0.0166], ["H", "2i", 0.4905, 0.2557, 0.6706], ["U", "1a", 0, 0, 0], ["C", "2i", 0.1034, 0.4554, 0.1471], ["C", "2i", 0.1268, 0.1989, 0.3872], ["C", "2i", 0.2708, 0.4263, 0.0352], ["C", "2i", 0.295, 0.1645, 0.2807], ["C", "2i", 0.3449, 0.4258, 0.5018], ["C", "2i", 0.3673, 0.2786, 0.1023], ["C", "2i", 0.4864, 0.6769, 0.4699], ["O", "2i", 0.1578, 0.1861, 0.9099], ["O", "2i", 0.3196, 0.5594, 0.562], ["Cl", "2i", 0.1804, 0.8056, 0.2177], ["Cl", "2i", 0.2269, 0.8972, 0.7564]], "relaxed_in": "r²SCAN+rVV10", "starting_structure": "a measured one from the Crystallography Open Database"}, "ground_state": {"method": "r²SCAN+rVV10", "program": "our DFT code", "energy_above_hull_meV_per_atom": 180, "magnetic_order": "none"}, "notes_on_the_results": {"notes": ["What a shell has below the lowest energy that is counted, as in the 2s bands of N, O and F, is left out, so its count can be short. That limit may run through a band here, so the marks and centres of N 2p and H 1s may depend on it."]}, "run_times": {"this_property": ["Our DFT code, r²SCAN+rVV10 single point with density of states (45 atoms, 4×4×4 k-mesh, 8×8×8 k-mesh for the density of states): 1.9 min on 16 vCPUs (AMD EPYC)."]}}